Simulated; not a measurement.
{"formula": "BaTc(PO4)2", "space_group": "C2/m", "property": "effective masses", "method": {"name": "r²SCAN without spin–orbit coupling or phonons, as the bare bands' conductivity masses, averaged over each edge's carriers at 300 K", "program": "The DFT code and BoltzTraP2 26.3.1"}, "notes": ["A carrier's mass is the harmonic mean over directions.", "The distance to the next band is the least at one k-point, among the states within 0.1 eV of the edge.", "The masses are averaged over magnetic domains.", "The moments are held in their order, which a real crystal may have lost at 300 K. Another order, even of nearly the same energy, can halve or double a heavy mass.", "Values are capped at 50 mₑ. A heavier mass is only rough, and the interpolation's noise can make it far too light.", "The remaining notes are on the crystal's structure and ground state.", "r²SCAN can choose the wrong magnetic order, or give one to a crystal that really has none."], "caution": "Some of these results are doubtful; see the notes after them.", "structure": {"cell": {"a": 8.194, "b": 5.236, "c": 7.821, "beta": 94.58}, "sites": [["Ba", "2a", 0, 0, 0], ["Tc", "2c", 0, 0, 0.5], ["P", "4i", 0.3705, 0, 0.7058], ["O", "4i", 0.2378, 0, 0.5573], ["O", "4i", 0.3139, 0, 0.8852], ["O", "8j", 0.0203, 0.2598, 0.3134]], "relaxed_in": "r²SCAN", "starting_structure": "a calculated one from the Open Quantum Materials Database"}, "values": {"electron_mass_mₑ": 19, "electron_masses_by_direction_mₑ": {"along a": 12, "along b": 22, "normal to the ab plane": 40}, "electron_density_of_states_mass_mₑ": 9.8, "effective_density_of_conduction_states_at_300_K_per_cm3": 7.6e+20, "distance_to_the_next_conduction_band_of_its_spin_eV": 0.14, "hole_mass_mₑ": 4.7, "hole_masses_by_direction_mₑ": {"along a": 2.4, "along b": 4.5, "normal to the ab plane": "over 50"}, "hole_density_of_states_mass_mₑ": 6.4, "effective_density_of_valence_states_at_300_K_per_cm3": 4.1e+20, "distance_to_the_next_valence_band_of_its_spin_eV": 0.2}, "ground_state": {"method": "r²SCAN", "program": "dft", "energy_above_hull_meV_per_atom": 0, "magnetic_order": "antiferromagnetic"}, "notes_on_the_results": {"notes": ["Holes: 2.43 mₑ along a, 4.49 along b and 1700 normal to the ab plane, with a harmonic mean of 4.73. Their density-of-states mass, with all bands and valleys, is 6.44 mₑ. At the edge's own wavevector, the next band of its spin lies 0.32 eV lower. Among the states within 0.1 eV of the edge, that vertical distance falls to about 0.20 eV.", "The gap of these bands, 1.97 eV, is well under HSE06's, 3.37, so their edges may be other states than the real ones, or have other shapes.", "The magnetic cell is twice as large as the crystal's primitive cell. That folds the bands, so the next band can be the same one, brought from another wavevector.", "The remaining notes are on the crystal's structure and ground state.", "Without a U, the gap in r²SCAN of a compound with moments on an open d shell can be several times too narrow."], "on_the_method": {"known_error": "We have no test on magnets or on bands as narrow as its electrons' and holes', whose masses depend strongly on the functional, and whose real carriers often hop as small polarons."}}, "run_times": {"this_property": ["r²SCAN single point with band energies, 5 runs (24 atoms, 128 k-points, spin-polarised): from 28 s (bands at 1 k-point) to 65 s (bands at 320 k-points) on 16 vCPUs (AMD EPYC), summing to 4.0 min.", "BoltzTraP2, band interpolation and Boltzmann transport (24 atoms, 10 bands, 360 irreducible k-points): 6 s on 4 vCPUs (Intel Xeon).", "Together these used 64 vCPU-minutes."]}}